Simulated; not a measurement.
{"fragment": "Ni(CH3N(CH2)CH2CH2N(CH3)CH3)", "formula": "NiC6H15N2", "face": "Ni₂Al₃(10-11)", "about": "Part of a network of reactions for the thermal atomic layer deposition of Ni2Al3 on itself. The slab was cut from the crystal at rev-vdW-DF2's lattice (a = 4.023, c = 4.895 Å), and is 8.5 Å thick, with its lowest 56% of atoms held and Al outermost. In rev-vdW-DF2 it had the lowest surface energy of 27 endings of 9 low-index faces that aren't polar, each in its smallest cell, at chemical potentials midway between those of the film's equilibria with its two neighbouring solids. In rev-vdW-DF2's tests of this slab with Cl, CO and an adatom, a finer k-mesh than the energies' moved an energy of adsorption by up to 0.01 eV (0.9%), a wider cell (where the site was the same) by 0.01 eV (0.9%), and more held layers by 0.04 eV (2.9%), where the percentages are of those energies' mean size.", "method": "Plane-wave PAW DFT. rev-vdW-DF2 made the structures and vibrations, from starts that learned potentials proposed, and r²SCAN+rVV10, optB88-vdW and RPBE are single points on those structures. optB88-vdW is close kin to rev-vdW-DF2, so their agreement shows little, and RPBE has no dispersion, so it binds large fragments too weakly. A star marks what is adsorbed. Each fragment is alone in its cell on a clean face, where a film that grows is crowded and rough. Energies are electronic, with no zero-point energy unless they say so. The slab is Al60Ni30, with its lowest 50 atoms held, in a cell of 1.21 nm² by 27.5 Å, with a dipole correction. Its k-mesh is 2×2 shifted for structures and 3×3 for energies, which are extrapolated from a Gaussian smearing of 0.2 eV. Each energy had a search for lower electronic states. rev-vdW-DF2's also tested for a magnet, and the other methods have spin only where it found one. Free molecules and solids were relaxed in rev-vdW-DF2 too, in cells and meshes of their own, and each method has one cutoff for them and the slab. Atoms count as bonded within 1.22 times the sum of their covalent radii plus 0.1 Å, and hollows of different stacking aren't told apart. Wavenumbers are with the slab held still, so by the reduced mass the stretch of a bond to one of its atoms is too low, by up to about half where that atom is much the lighter.", "search": "The learned potential PET-MAD relaxed 112 starts, which were made by docking it at random sites. It then tried 96 changes to the lowest. Another learned potential relaxed 144 more starts. DFT relaxed 6 of the proposed structures. Its state came from none of those searches' starts, but from a second search or a saddle's descent.", "known_errors": ["Against 9 binding energies of H, O and small molecules on Ru, Rh and Ir, derived from measurements, the mean absolute error was 0.33 eV (29% of the mean size) in rev-vdW-DF2, 0.49 (43%) in r²SCAN+rVV10, 0.33 (29%) in optB88-vdW and 0.29 (25%) in RPBE. In rev-vdW-DF2, all of them were too strong. RPBE's error is mostly that of NH₃ and two alkanes, which it binds too weakly or not at all. In rev-vdW-DF2, 7 differences between them of over 0.2 eV (0.61 on average) were 25% off, and 100% had the right sign. So rev-vdW-DF2 missed our pass mark (0.2 eV and 25%, with differences under 50% off and 85% right in sign). Trends between faces are barely tested. No measured case had a halogen, a precursor or a large ligand, or was on Mo or a compound.", "In all 26 whole reactions that were checked against tabulated enthalpies (of metal halides, carbonyls and RuO₄), all four methods put the way from the gaseous precursor to the film too far uphill, by a mean 1.6 to 1.9 eV a molecule (47% to 57% of the mean size). Their spread doesn't show this error, and how it's shared among the steps is unknown.", "A random 75 early fragments were searched again, about three times as hard and from another seed. In rev-vdW-DF2 that found a state over 0.1 eV lower (3% of a mean formation energy) in 6 of them, by at most 0.8 eV. The larger ones among them had had about 50 to 65 starts on PET-MAD, where later ones have 112."], "first_starts_that_became_something_else_on_PET-MAD": {"NiH(CH3N(CH)CH2CH2N(CH3)CH3)*": 3}, "formation_energy_eV": {"reaction": "Ni(solid) + 6 CH4(g) + 2 NH3(g) → Ni(CH3N(CH2)CH2CH2N(CH3)CH3)* + 7.5 H2(g)", "rev-vdW-DF2": 3.95, "r²SCAN+rVV10": 4.72, "optB88-vdW": 3.74, "RPBE": 6.61, "range": "2.87 eV, 60% of their mean size (0.98 eV without RPBE)", "signs": "agree"}, "in_rev-vdW-DF2": {"bonded": "Ni to 4 Al; C to 1 Al; N to 1 Al", "bonds_to_the_slab_Å": {"Ni1–Al(s)": [2.35, 2.37, 2.4, 2.45], "C2–Al(s)": [2.05], "N5–Al(s)": [2.17]}, "own_bonds_Å": {"C2–N5": 1.51, "N5–C6": 1.48, "N5–C10": 1.52, "C10–C13": 1.53, "Ni1–N16": 2.1, "C13–N16": 1.5, "N16–C17": 1.48, "N16–C21": 1.48}, "bader_charge_e": -2.5, "bader_charges_e": {"Ni1": -1.65, "C2": -0.34, "N5": -1.08, "C6": 0.29, "C10": 0.25, "C13": 0.29, "N16": -0.93, "C17": 0.3, "C21": 0.29}, "work_function_eV": {"clean": 3.87, "with_it": 2.67}, "largest_move_of_a_slab_atom_Å": 0.29, "poses_and_their_eV_above_it_on_the_structures_mesh": [["Ni to 4 Al; C to 1 Al; N to 1 Al", 0.0], ["Ni to 4 Al and 1 Ni; C to 1 Al; N to 1 Al", 0.11], ["Ni to 4 Al; C to 1 Al", 0.13], ["Ni to 4 Al; C to 1 Al", 0.15], ["Ni to 4 Al; C to 1 Al; N to 1 Al", 0.19], ["Ni to 4 Al and 1 Ni; C to 1 Al; N to 1 Al", 0.22]], "structure_Å": "Ni1 0.00 0.00 1.46; C2 3.43 1.78 2.04; H3 3.80 2.40 2.88; H4 2.33 1.75 2.11; N5 3.96 0.37 2.20; C6 5.26 0.44 2.92; H7 5.91 1.17 2.41; H8 5.10 0.77 3.96; H9 5.74 -0.55 2.90; C10 3.04 -0.58 2.94; H11 2.50 -1.16 2.17; H12 3.68 -1.30 3.46; C13 1.99 0.03 3.88; H14 2.13 -0.36 4.91; H15 2.09 1.12 3.93; N16 0.59 -0.28 3.46; C17 -0.33 0.57 4.24; H18 -0.20 0.40 5.33; H19 -1.37 0.33 3.97; H20 -0.15 1.63 4.02; C21 0.31 -1.70 3.76; H22 0.98 -2.35 3.18; H23 0.44 -1.90 4.84; H24 -0.73 -1.94 3.47; Al(s) -1.77 0.99 0.09; Al(s) 1.52 -0.96 -0.12; Al(s) 0.81 1.64 -0.02; Al(s) -1.12 -1.58 0.09; Al(s) 3.71 2.55 0.16; Al(s) 4.22 -0.33 0.16"}, "run_times": ["a search for a fragment's poses with the learned potential PET-MAD (114 atoms): 1,011 s on 16 vCPUs (AMD EPYC).", "relaxations with a learned potential, and not DFT (114 atoms): 38 s on one shared H100.", "rev-vdW-DF2 relaxation of a slab, 7 runs (90 to 114 atoms): 31 to 394 s each on 16 vCPUs (AMD EPYC, Intel Xeon).", "rev-vdW-DF2 single point on a slab, with a search for lower electronic states, 3 runs (90 to 114 atoms): 22 to 587 s each on 16 vCPUs (AMD EPYC, Intel Xeon).", "r²SCAN+rVV10 single point on a slab, with a search for lower electronic states, 2 runs (90 to 114 atoms): 209 to 212 s each on 16 vCPUs (Intel Xeon).", "optB88-vdW single point on a slab, with a search for lower electronic states, 2 runs (90 to 114 atoms): 71 to 123 s each on 16 vCPUs (AMD EPYC, Intel Xeon).", "RPBE single point on a slab, with a search for lower electronic states, 2 runs (90 to 114 atoms): 88 to 205 s each on 16 vCPUs (Intel Xeon).", "rev-vdW-DF2 force constants of an adsorbate by finite differences in the DFT code, 4 runs (114 atoms): 990 to 1,244 s each on 16 vCPUs (AMD EPYC, Intel Xeon)."]}